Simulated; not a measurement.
{"formula": "SiC", "space_group": "P3m1", "property": "point defect", "of": {"defect": "C vacancy", "site": ["C", "1a", 0, 0, 0.4751]}, "method": {"name": "HSE06 supercell at one k-point, with the atoms held where r²SCAN left them after a search in PBEsol, and corrected for its size", "program": "VASP 6.6.1, with our DFT code for the band gap and the permittivities, and pydefect 0.10.1 for the correction", "known_error": "Seven anion vacancies' levels were 0.5 eV from measured ones on average."}, "notes": ["The remaining notes are on the crystal's structure and ground state.", "The gap in r²SCAN is typically 20 to 30% too narrow, by our tests."], "caution": "Some of these results are doubtful; see the notes after them.", "values": {"host_band_gap_eV": 2.9, "stable_charges": [2, 1, 0, -1, -2], "transition_levels": [{"charges": "+2/+1", "above_valence_band_eV": 1.69, "below_conduction_band_eV": 1.21}, {"charges": "+1/0", "above_valence_band_eV": 1.89, "below_conduction_band_eV": 1.01}, {"charges": "0/-1", "above_valence_band_eV": 2.83, "below_conduction_band_eV": 0.07}, {"charges": "-1/-2", "above_valence_band_eV": 2.85, "below_conduction_band_eV": 0.05}]}, "structure": {"cell": {"a": 3.078, "c": 25.182}, "sites": [["Si", "1a", 0, 0, 0], ["Si", "1a", 0, 0, 0.2001], ["Si", "1a", 0, 0, 0.4001], ["Si", "1a", 0, 0, 0.6002], ["Si", "1b", "1/3", "2/3", 0.1001], ["Si", "1b", "1/3", "2/3", 0.5002], ["Si", "1b", "1/3", "2/3", 0.8001], ["Si", "1c", "2/3", "1/3", 0.3001], ["Si", "1c", "2/3", "1/3", 0.7], ["Si", "1c", "2/3", "1/3", 0.9001], ["C", "1a", 0, 0, 0.075], ["C", "1a", 0, 0, 0.275], ["C", "1a", 0, 0, 0.4751], ["C", "1a", 0, 0, 0.6752], ["C", "1b", "1/3", "2/3", 0.1753], ["C", "1b", "1/3", "2/3", 0.5754], ["C", "1b", "1/3", "2/3", 0.8753], ["C", "1c", "2/3", "1/3", 0.3753], ["C", "1c", "2/3", "1/3", 0.775], ["C", "1c", "2/3", "1/3", 0.9751]], "relaxed_in": "r²SCAN", "starting_structure": "a measured one from the Crystallography Open Database"}, "ground_state": {"method": "r²SCAN", "program": "our DFT code", "energy_above_hull_meV_per_atom": 0, "magnetic_order": "none"}, "notes_on_the_results": {"notes": ["Charges from +4 to −2 were calculated, in a supercell of 180 atoms whose images lie 9.2 Å apart. There, at one mean-value k-point, away from Γ, VASP relaxed 20 defect structures with PBEsol, and then, with r²SCAN, the best at each charge that the defect held. A relaxation stops, often at its first step in the second functional, once it is predicted to gain under 4 meV more in the first or 8 meV in the second, and that gain is counted. One that runs out of steps may have up to 50 meV left. The size correction (after Kumagai and Oba) uses a static permittivity of 9.8 to 10.3 by axis. Of three sites it is on the one that is lowest at a charge of +4, by 0.08 and 0.20 eV in PBEsol. Its other charges were started only there, and on another site its levels may differ. Of the ten sites that C has, only three were calculated.", "VASP then ran HSE06 on five of the defect's structures and on the perfect cell, with the atoms held. Those are the states that were stable in r²SCAN or might become so, and the hybrid hasn't tested any other charge. The valence-band top is the perfect cell's highest level, moved by r²SCAN's step from its k-point to the true top, and the gap of 2.9 eV is HSE06's by our DFT code.", "As the Fermi level rises through the gap, the defect's charge goes from +2 to +1, then 0, then −1, then −2. (+2/+1) lies 1.69 eV above the valence-band top and 1.21 eV below the conduction-band bottom. (+1/0) lies 1.89 eV above the valence-band top and 1.01 eV below the conduction-band bottom. (0/−1) lies 2.83 eV above the valence-band top and 0.07 eV below the conduction-band bottom. (−1/−2) lies 2.85 eV above the valence-band top and 0.05 eV below the conduction-band bottom.", "Counting from the valence-band top, the study from r²SCAN's energies, in the same gap, has (+2/+1) at 1.69 eV; (+1/0) at 2.02 eV; (0/−1) at 2.78 eV; (−1/−2) at 2.87 eV.", "At a charge of +2, its 4 nearest Si (at first 1.89 Å away) move about 0.15 Å outwards. At a charge of +1, with one unpaired electron and 52% of the atoms' spin on three Si, its 4 nearest Si (at first 1.89 Å away) move about 0.05 Å outwards. At a charge of 0, its 4 nearest Si (at first 1.89 Å away) move about 0.05 Å inwards. At a charge of −1, with one unpaired electron and 50% of the atoms' spin on two Si, its 4 nearest Si (at first 1.89 Å away) move about 0.1 Å inwards. At a charge of −2, its 4 nearest Si (at first 1.89 Å away) move by up to 0.6 Å inwards.", "That near the conduction-band bottom, and at so high a charge, (−1/−2) may not lie in the gap at all, given the error of the correction for the cell's size.", "The charges +1 and −1 are stable by 0.10 eV at most, which is within this method's error, so they may not all be stable. HSE06 often makes so wide a gap too narrow, by a few tenths of an eV or, in the widest, by over 2 eV, so levels may lie further from one edge or both than is given, and one just inside the true gap may be missed.", "The remaining notes are on the crystal's structure and ground state.", "Another structure of this formula is level with the crystal within the error of its estimate. The estimate rests on a stored DFT result in VASP's r²SCAN, shifted by a fit to the scale of our DFT code's r²SCAN. Only the shift depends on a structure that a learned potential relaxed."]}, "run_times": {"this_property": ["Our DFT code, r²SCAN single point (20 atoms, 64 k-points): 9 s on 4 vCPUs (AMD EPYC 7R13).", "Our DFT code, HSE06 single point (20 atoms, 64 k-points): 28 s on 16 vCPUs (AMD EPYC).", "Our DFT code, r²SCAN single point with band energies (20 atoms, 144 k-points, bands at 4 k-points): 10 s on 4 vCPUs (Intel Xeon 6975P-C).", "Our DFT code, r²SCAN DFPT Γ-point phonons, permittivity and Born charges with their ground state (20 atoms, 64 k-points, further k-points of its own for the field's response): 5 s on one H100 GPU.", "pydefect, finite-size charge corrections, 25 runs: 2 to 5 s each on 4 vCPUs, summing to 93 s.", "Its runs, timed or not, include those on the perfect crystal, and the semilocal search for the defect's structures."]}}